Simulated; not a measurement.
{"formula": "BiScS3", "space_group": "R3c", "property": "shifts of the vibrations at Γ with pressure", "method": {"name": "harmonic modes at Γ, from force constants by perturbation theory in r²SCAN, in cells with 2% less and more volume, with the shape and atoms relaxed", "program": "The DFT code, with our own scripts for the modes and their slopes", "known_error": "In our tests on 14 insulators without moments, half of 62 measured slopes, all under 10 cm⁻¹ per GPa, were met within 0.4, and nine in ten within 1.1."}, "notes": ["A Grüneisen parameter is −d ln ν/d ln V, and a slope is that times the frequency over the bulk modulus, both at zero pressure and 0 K.", "Under 50 cm⁻¹ neither a Grüneisen parameter nor a slope counts as a value, since a small error in the forces can change them much.", "In our tests, two codes' Grüneisen parameters differed by up to 0.15 for lines above 170 cm⁻¹, and mostly by up to 0.4 for those from 90 to 150, and none under 90 was compared. For a line near 90 cm⁻¹ that pressure softens fast, they were −5.9 and −4.4.", "Polar modes are taken at their transverse frequencies.", "The vibrations are calculated without spin–orbit coupling, which can shift them with such heavy atoms.", "The remaining notes are on the crystal's structure and ground state.", "Without spin–orbit coupling, the gap in r²SCAN of a compound of Pb, Bi or Po can be far wider than the real one, as it is in PbTe and Bi₂Te₃.", "With spin–orbit coupling a gap in r²SCAN is usually too narrow, so it needn't be nearer the real one than the gap without."], "structure": {"cell": {"a": 6.83, "c": 17.834}, "sites": [["Bi", "6a", 0, 0, 0], ["Sc", "6a", 0, 0, 0.1996], ["S", "18b", 0.0614, 0.3481, 0.2727]], "relaxed_in": "r²SCAN", "starting_structure": "a calculated one, made by putting other elements into a structure from the Materials Project or the Crystallography Open Database and relaxing it with the learned potential PET-OMat"}, "values": {"highest_mode_slope_cm-1_per_GPa": 6.6, "highest_mode_gruneisen_parameter": 1.2, "least_gruneisen_parameter_of_modes_from_50_cm-1": -0.08, "modes": [{"frequency_cm-1": 50, "symmetry": "E", "allowed_in": "Raman and infrared", "gruneisen_parameter": null, "slope_cm-1_per_GPa": null, "kinetic_energy_and_motion": "Bi 82%"}, {"frequency_cm-1": 69, "symmetry": "A2", "allowed_in": "neither Raman nor infrared", "gruneisen_parameter": 0.5, "slope_cm-1_per_GPa": 0.5, "kinetic_energy_and_motion": "Bi 86%"}, {"frequency_cm-1": 97, "symmetry": "A1", "allowed_in": "Raman and infrared", "gruneisen_parameter": 1.7, "slope_cm-1_per_GPa": 2.6, "kinetic_energy_and_motion": "Bi 38%, S 32%, Sc 30%"}, {"frequency_cm-1": 110, "symmetry": "E", "allowed_in": "Raman and infrared", "gruneisen_parameter": 1.1, "slope_cm-1_per_GPa": 1.9, "kinetic_energy_and_motion": "Bi 48%, Sc 34%, S 18%"}, {"frequency_cm-1": 140, "symmetry": "E", "allowed_in": "Raman and infrared", "gruneisen_parameter": 0.1, "slope_cm-1_per_GPa": 0.3, "kinetic_energy_and_motion": "S 98%"}, {"frequency_cm-1": 162, "symmetry": "A2", "allowed_in": "neither Raman nor infrared", "gruneisen_parameter": 1.3, "slope_cm-1_per_GPa": 3.4, "kinetic_energy_and_motion": "S 94%"}, {"frequency_cm-1": 163, "symmetry": "A1", "allowed_in": "Raman and infrared", "gruneisen_parameter": 2.6, "slope_cm-1_per_GPa": 6.8, "kinetic_energy_and_motion": "S 99%"}, {"frequency_cm-1": 168, "symmetry": "E", "allowed_in": "Raman and infrared", "gruneisen_parameter": 0.9, "slope_cm-1_per_GPa": 2.4, "kinetic_energy_and_motion": "S 72%, Sc 20%"}, {"frequency_cm-1": 173, "symmetry": "A1", "allowed_in": "Raman and infrared", "gruneisen_parameter": -0.08, "slope_cm-1_per_GPa": -0.2, "kinetic_energy_and_motion": "S 62%, Sc 36%"}, {"frequency_cm-1": 182, "symmetry": "E", "allowed_in": "Raman and infrared", "gruneisen_parameter": 1.11, "slope_cm-1_per_GPa": 3.2, "kinetic_energy_and_motion": "S 82%, Sc 18%"}, {"frequency_cm-1": 234, "symmetry": "E", "allowed_in": "Raman and infrared", "gruneisen_parameter": 1.39, "slope_cm-1_per_GPa": 5.2, "kinetic_energy_and_motion": "S 55%, Sc 44%; stretches Sc–S"}, {"frequency_cm-1": 235, "symmetry": "A2", "allowed_in": "neither Raman nor infrared", "gruneisen_parameter": 0.95, "slope_cm-1_per_GPa": 3.6, "kinetic_energy_and_motion": "Sc 81%; stretches Sc–S"}, {"frequency_cm-1": 244, "symmetry": "E", "allowed_in": "Raman and infrared", "gruneisen_parameter": 1.1, "slope_cm-1_per_GPa": 4.3, "kinetic_energy_and_motion": "S 79%, Sc 20%"}, {"frequency_cm-1": 271, "symmetry": "E", "allowed_in": "Raman and infrared", "gruneisen_parameter": 1.67, "slope_cm-1_per_GPa": 7.3, "kinetic_energy_and_motion": "S 74%, Sc 26%; stretches Sc–S"}, {"frequency_cm-1": 281, "symmetry": "E", "allowed_in": "Raman and infrared", "gruneisen_parameter": 2.27, "slope_cm-1_per_GPa": 10.2, "kinetic_energy_and_motion": "S 85%; stretches Sc–S"}, {"frequency_cm-1": 282, "symmetry": "A1", "allowed_in": "Raman and infrared", "gruneisen_parameter": 1.93, "slope_cm-1_per_GPa": 8.7, "kinetic_energy_and_motion": "S 79%, Sc 21%; stretches Sc–S"}, {"frequency_cm-1": 285, "symmetry": "A2", "allowed_in": "neither Raman nor infrared", "gruneisen_parameter": 0.61, "slope_cm-1_per_GPa": 2.8, "kinetic_energy_and_motion": "S 86%"}, {"frequency_cm-1": 341, "symmetry": "A2", "allowed_in": "neither Raman nor infrared", "gruneisen_parameter": 1.2, "slope_cm-1_per_GPa": 6.6, "kinetic_energy_and_motion": "S 100%; stretches Sc–S"}], "bulk_modulus_GPa": 62, "percent_change_of_axes_for_1_percent_of_volume": {"a": 0.28, "c": 0.44}}, "ground_state": {"method": "r²SCAN", "program": "dft", "energy_above_hull_meV_per_atom": 38, "magnetic_order": "none"}, "notes_on_the_results": {"notes": ["A separate calculation of its harmonic spectrum, by frozen waves, found no imaginary mode at its own wavevectors."]}, "run_times": {"this_property": ["r²SCAN relaxation in a fixed cell, 5 runs (10 atoms, 196 k-points): from 11 s to 20 s (both of those: 4 steps) on 16 vCPUs (AMD EPYC), summing to 70 s.", "r²SCAN DFPT Γ-point phonons with their ground state, 3 runs (10 atoms, 4×4×4 k-mesh): 30 to 33 s each on 16 vCPUs (Intel Xeon), summing to 95 s.", "Together these used 44 vCPU-minutes."]}}